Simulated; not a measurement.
{"material": "amorphous SiO₂/largely crystalline HfO₂ with an oxide layer of 50% Sr and 50% Ta", "family": "dipole layers between amorphous silica and largely crystalline hafnia", "design": {"dopant": "Ta", "codopant": "Sr", "share": 50}, "added_cations_1e14_per_cm2": {"Sr": 3.63, "Ta": 3.63}, "method": "Learned potentials made this structure. NEP89 quenched the two films, and PET-MAD relaxed them, and then, with every mass set to 25 u, melted the middle of the stack at 5000 K, held it at 3200 K for 4.5 ps, cooled it to 1400 K in 9 ps and then to 100 K, and relaxed it. r²SCAN at 500 eV (PAW, Γ point, dipole correction) then relaxed it for up to 12 steps, towards 0.12 eV/Å. Atoms tagged 0 stayed where the potentials put them, and those tagged 2 moved as one body. The undoped stacks' and crystalline oxides' values were calculated beforehand in the DFT code, with the same PAW files. A threshold shift is the vacuum step of a blank, which is the same stack with a layer of HfO₂, less this stack's.", "check_against_measurements": "This method missed its check: for six elements, differences between mean shifts were 0.32 V off, where 0.25 was allowed and predicting no change gives 0.44. That supports a large change's direction, and not its size. The other quantities are unchecked. Measured with Sr alone, in other stacks: the most negative of five caps of unknown dose (Kirsch et al., Applied Physics Letters, 2008), whose shifts were 0.25 to 0.6 V in size (Sivasubramani et al., VLSI Symposium 2007).", "limits": "There is no silicon channel, gate metal or fixed charge, and the layer was put at the interface by hand. The potentials have no explicit long-range electrostatics. PET-MAD's energies favour large dipoles more than r²SCAN's do, so it probably exaggerates differences between layers. The slab's free faces can set its gap. The melt's height is fixed by an assumed volume for each oxide, which the added thickness mostly repeats.", "note": "This is one small glass. Its step scatters from glass to glass by 0.6 to 1.2 V, depending on the layer, so only the mean of many is a prediction. A state's shares are as the DFT code divides it among the atoms, and another division would give other shares.", "zero_of_the_shifts": "The blank only adds HfO₂ to HfO₂, which should shift nothing, yet its vacuum step lies 0.26 ± 0.05 V from that of the stack with no layer, for an unknown cause. So the zero of these shifts is unsure by about that much, and those from the blank were mostly more negative than the measured ones.", "threshold_shift_of_all_cells_V": {"mean": -0.627, "standard_error": 0.074, "cells": 128, "mean_from_the_stack_with_no_layer": -0.362}, "r2SCAN": {"vacuum_step_hafnia_less_silica_eV": -1.349, "slab_gap_eV": 3.659, "highest_filled_state_shares": {"Si": 0.0, "O": 0.96, "Hf": 0.01, "Sr": 0.01, "Ta": 0.01}, "lowest_empty_state_shares": {"Si": 0.0, "O": 0.39, "Hf": 0.61, "Sr": 0.0, "Ta": 0.0}, "threshold_shift_V": -0.056, "largest_force_left_eV_per_angstrom": 0.069, "dopants": {"Sr": {"effective_coordination_number": 5.8, "oxygen_bond_angstrom": 2.612, "share_of_its_oxygens_on_Si": 0.2, "share_of_its_oxygens_on_Hf": 0.4}, "Ta": {"effective_coordination_number": 4.79, "oxygen_bond_angstrom": 1.931, "share_of_its_oxygens_on_Si": 0.06, "share_of_its_oxygens_on_Hf": 0.47}}, "Si_O_Si_bridges": 47, "oxygens_on_one_Si": 2, "O_O_bonds": 0}, "structure_from_the_learned_potentials": {"cell_angstrom": [10.5, 10.5, 29.0], "elements": "Si O Si O O Si Si O Si O O O O Si O Si O O O O Si O Si O O Si Si Si O O O O Si O O Si O O O Si O O O Si O Si O O O O O O O Si Si O O O O O O O Si Si Si O Si O O Si O O O Hf O O O Hf Hf O Hf O O O O O O O O O O Hf O O O Hf O O O Hf O O O O O Hf O O O Hf O Hf O Hf Hf O Hf O O O O O Hf Hf O Hf Hf O O O Hf O Hf Hf O O Hf O O O Hf O Hf Hf O O O O O O O O Sr Ta O Ta Ta Sr O O O Ta Sr O O Sr", "tags": "0000110001101111111110100001111010101101010011010100110011100000000011001221112122121221222111111121221122212212212212111222111122122112212221111111111111111111111111", "positions_angstrom": [[4.75, 7.036, 8.447], [2.42, 5.132, 5.701], [0.911, 1.338, 5.966], [9.968, 1.146, 5.197], [8.312, 0.811, 11.841], [7.114, 5.448, 9.114], [4.015, 5.354, 6.079], [6.361, 6.863, 8.657], [9.177, 10.267, 5.63], [10.234, 7.812, 9.677], [5.731, 0.429, 11.626], [8.077, 5.046, 7.8], [0.355, 1.4, 11.821], [4.379, 0.705, 10.725], [5.908, 4.471, 9.787], [0.184, 7.911, 11.258], [2.426, 4.752, 10.527], [10.15, 6.475, 11.816], [4.605, 0.492, 9.137], [2.006, 8.972, 9.116], [1.559, 4.854, 9.152], [4.184, 5.686, 7.688], [2.92, 8.611, 10.399], [8.884, 2.545, 7.912], [4.571, 6.675, 5.291], [6.017, 2.934, 6.054], [1.333, 4.062, 6.295], [6.981, 1.378, 11.166], [1.822, 7.938, 11.433], [4.378, 4.444, 12.117], [3.371, 10.006, 11.142], [9.097, 10.41, 7.27], [0.179, 2.83, 12.58], [2.568, 8.235, 5.31], [1.664, 3.46, 12.614], [8.727, 3.839, 6.939], [10.076, 9.336, 11.744], [7.032, 1.364, 9.553], [7.56, 3.459, 5.849], [9.61, 5.194, 10.903], [10.188, 4.301, 6.302], [6.588, 2.861, 11.735], [1.618, 2.688, 5.46], [0.97, 7.788, 8.663], [1.743, 6.381, 8.654], [9.778, 0.36, 11.253], [4.386, 8.223, 7.387], [2.558, 5.708, 13.382], [6.209, 0.022, 7.306], [9.748, 0.587, 9.657], [0.701, 8.116, 7.128], [10.209, 9.089, 5.11], [10.499, 4.763, 9.603], [2.706, 4.664, 12.183], [6.171, 10.5, 5.676], [0.667, 1.459, 7.566], [8.141, 5.592, 10.362], [4.233, 2.342, 10.74], [4.096, 7.577, 9.889], [5.818, 1.536, 5.215], [7.659, 10.104, 5.1], [1.819, 3.884, 7.816], [4.148, 8.184, 5.764], [5.887, 1.155, 8.416], [1.2, 8.951, 5.824], [4.926, 4.071, 5.662], [9.696, 1.158, 8.156], [5.078, 9.391, 5.175], [9.66, 3.885, 11.842], [5.269, 3.609, 11.052], [1.77, 10.483, 5.836], [5.759, 2.565, 7.625], [1.423, 5.938, 18.135], [4.389, 2.442, 23.476], [0.389, 9.445, 21.887], [6.894, 4.175, 20.338], [6.095, 7.602, 16.844], [5.695, 9.581, 19.737], [7.055, 7.692, 22.373], [9.343, 6.031, 18.005], [4.392, 5.94, 23.474], [3.246, 0.692, 23.897], [9.626, 0.695, 19.858], [5.688, 7.69, 23.845], [6.267, 7.033, 14.044], [0.391, 5.944, 21.887], [5.64, 9.444, 21.889], [6.899, 5.605, 18.208], [0.436, 4.191, 23.842], [8.165, 2.442, 22.084], [8.168, 5.942, 22.082], [2.814, 4.408, 18.498], [9.374, 7.791, 19.766], [9.552, 9.584, 17.775], [4.518, 3.89, 19.443], [5.646, 5.732, 19.754], [8.48, 7.884, 16.202], [1.61, 0.618, 20.246], [8.496, 4.192, 23.895], [0.078, 6.043, 19.698], [5.637, 2.443, 21.888], [3.248, 7.693, 23.896], [2.051, 2.446, 18.504], [9.622, 4.144, 19.722], [0.386, 2.441, 21.884], [9.641, 2.441, 23.472], [3.245, 4.192, 23.9], [1.477, 7.694, 20.153], [5.687, 4.191, 23.845], [9.644, 9.441, 23.475], [6.963, 0.709, 20.255], [9.64, 5.941, 23.472], [0.439, 0.693, 23.844], [8.438, 4.186, 18.049], [1.804, 4.192, 22.371], [2.918, 9.443, 22.085], [2.876, 0.501, 18.588], [5.64, 5.941, 21.888], [3.901, 6.252, 18.966], [6.485, 7.644, 20.061], [1.569, 4.27, 20.249], [8.498, 0.694, 23.9], [4.391, 9.442, 23.474], [7.054, 0.692, 22.374], [8.152, 9.599, 14.473], [0.148, 9.389, 19.668], [7.85, 7.526, 18.055], [2.886, 7.426, 16.256], [2.915, 2.443, 22.086], [2.918, 5.941, 22.085], [5.86, 2.457, 19.804], [5.688, 0.694, 23.846], [1.804, 0.691, 22.37], [2.699, 7.674, 18.153], [2.78, 1.365, 14.128], [8.166, 9.442, 22.091], [1.806, 7.692, 22.371], [4.528, 0.926, 19.627], [8.497, 7.689, 23.899], [0.438, 7.693, 23.843], [7.053, 4.192, 22.371], [9.85, 2.331, 17.94], [8.31, 0.735, 18.301], [0.399, 2.452, 19.741], [8.959, 3.905, 16.148], [1.25, 3.132, 15.772], [0.395, 8.411, 15.044], [1.579, 9.456, 18.157], [7.048, 9.598, 18.285], [0.395, 0.506, 15.721], [4.033, 9.13, 18.762], [4.872, 2.972, 14.942], [4.616, 5.57, 14.944], [3.199, 2.414, 15.528], [3.299, 4.285, 16.612], [9.607, 9.516, 15.734], [6.652, 8.357, 15.196], [0.996, 5.975, 15.455], [3.485, 0.963, 16.727], [7.123, 2.487, 18.233], [9.867, 2.5, 13.939], [10.069, 2.311, 15.848], [2.69, 9.598, 14.956], [5.364, 9.685, 14.919], [8.434, 0.999, 16.234], [6.591, 1.212, 14.504]]}, "structure_after_r2SCAN": {"cell_angstrom": [10.5, 10.5, 29.0], "elements": "Si O Si O O Si Si O Si O O O O Si O Si O O O O Si O Si O O Si Si Si O O O O Si O O Si O O O Si O O O Si O Si O O O O O O O Si Si O O O O O O O Si Si Si O Si O O Si O O O Hf O O O Hf Hf O Hf O O O O O O O O O O Hf O O O Hf O O O Hf O O O O O Hf O O O Hf O Hf O Hf Hf O Hf O O O O O Hf Hf O Hf Hf O O O Hf O Hf Hf O O Hf O O O Hf O Hf Hf O O O O O O O O Sr Ta O Ta Ta Sr O O O Ta Sr O O Sr", "tags": "0000110001101111111110100001111010101101010011010100110011100000000011001221112122121221222111111121221122212212212212111222111122122112212221111111111111111111111111", "positions_angstrom": [[4.75, 7.036, 8.447], [2.42, 5.132, 5.701], [0.911, 1.338, 5.966], [9.968, 1.146, 5.197], [8.386, 0.811, 11.84], [7.149, 5.464, 9.114], [4.015, 5.354, 6.079], [6.361, 6.863, 8.657], [9.177, 10.267, 5.63], [10.241, 7.798, 9.68], [5.798, 0.363, 11.565], [8.077, 5.046, 7.8], [0.437, 1.464, 11.705], [4.419, 0.698, 10.744], [5.971, 4.459, 9.748], [0.222, 7.914, 11.252], [2.643, 4.811, 10.416], [10.172, 6.502, 11.843], [4.603, 0.501, 9.142], [2.011, 8.978, 9.11], [1.629, 4.867, 9.145], [4.184, 5.686, 7.688], [2.937, 8.617, 10.382], [8.884, 2.545, 7.912], [4.571, 6.675, 5.291], [6.017, 2.934, 6.054], [1.333, 4.062, 6.295], [7.033, 1.323, 11.132], [1.856, 7.897, 11.386], [4.552, 4.455, 12.079], [3.407, 9.989, 11.158], [9.097, 10.41, 7.27], [0.344, 2.886, 12.495], [2.568, 8.235, 5.31], [1.81, 3.532, 12.43], [8.727, 3.839, 6.939], [10.177, 9.37, 11.71], [7.076, 1.305, 9.516], [7.56, 3.459, 5.849], [9.651, 5.207, 10.95], [10.188, 4.301, 6.302], [6.711, 2.832, 11.648], [1.618, 2.688, 5.46], [0.97, 7.788, 8.663], [1.735, 6.385, 8.613], [9.856, 0.381, 11.228], [4.386, 8.223, 7.387], [2.799, 5.793, 13.242], [6.209, 0.022, 7.306], [9.757, 0.57, 9.64], [0.701, 8.116, 7.128], [10.209, 9.089, 5.11], [10.606, 4.747, 9.709], [2.883, 4.722, 12.072], [6.171, 10.5, 5.676], [0.667, 1.459, 7.566], [8.196, 5.594, 10.355], [4.316, 2.341, 10.737], [4.11, 7.579, 9.881], [5.818, 1.536, 5.215], [7.659, 10.104, 5.1], [1.819, 3.884, 7.816], [4.148, 8.184, 5.764], [5.887, 1.155, 8.416], [1.2, 8.951, 5.824], [4.926, 4.071, 5.662], [9.696, 1.158, 8.156], [5.078, 9.391, 5.175], [9.693, 3.907, 11.919], [5.385, 3.573, 11.01], [1.77, 10.483, 5.836], [5.759, 2.565, 7.625], [2.566, 6.023, 17.891], [5.606, 2.508, 23.219], [1.606, 9.512, 21.631], [8.089, 4.254, 20.062], [7.195, 7.746, 16.734], [6.825, 9.65, 19.484], [8.272, 7.758, 22.116], [10.49, 6.143, 17.833], [5.609, 6.007, 23.218], [4.463, 0.759, 23.641], [10.838, 0.749, 19.668], [6.905, 7.757, 23.589], [7.089, 7.126, 13.906], [1.608, 6.01, 21.631], [6.857, 9.511, 21.633], [8.047, 5.708, 17.971], [1.653, 4.258, 23.586], [9.382, 2.508, 21.828], [9.385, 6.008, 21.826], [3.968, 4.489, 18.212], [10.574, 7.871, 19.612], [10.65, 9.585, 17.587], [5.697, 3.969, 19.136], [6.789, 5.81, 19.493], [9.571, 7.89, 15.952], [2.838, 0.685, 19.983], [9.713, 4.258, 23.639], [1.266, 6.136, 19.482], [6.854, 2.509, 21.632], [4.465, 7.759, 23.64], [3.196, 2.511, 18.22], [10.835, 4.221, 19.518], [1.603, 2.507, 21.628], [10.858, 2.507, 23.216], [4.462, 4.259, 23.644], [2.69, 7.764, 19.904], [6.904, 4.257, 23.588], [10.861, 9.507, 23.219], [8.136, 0.785, 20.008], [10.857, 6.007, 23.216], [1.656, 0.759, 23.588], [9.551, 4.292, 17.939], [3.021, 4.258, 22.115], [4.135, 9.509, 21.829], [4.03, 0.554, 18.279], [6.857, 6.008, 21.631], [5.065, 6.315, 18.648], [7.646, 7.718, 19.806], [2.792, 4.327, 19.992], [9.715, 0.76, 23.643], [5.608, 9.509, 23.218], [8.271, 0.758, 22.118], [9.128, 9.69, 14.332], [1.348, 9.444, 19.449], [8.988, 7.638, 17.843], [3.941, 7.511, 15.945], [4.132, 2.509, 21.83], [4.135, 6.007, 21.829], [7.006, 2.536, 19.555], [6.905, 0.76, 23.59], [3.021, 0.758, 22.114], [3.856, 7.742, 17.847], [3.792, 1.486, 13.749], [9.383, 9.509, 21.835], [3.023, 7.758, 22.115], [5.713, 1.005, 19.274], [9.714, 7.756, 23.642], [1.655, 7.76, 23.587], [8.27, 4.258, 22.115], [10.981, 2.375, 17.748], [9.454, 0.793, 18.177], [1.606, 2.518, 19.5], [10.148, 4.092, 16.063], [2.234, 3.184, 15.336], [1.401, 8.567, 14.773], [2.715, 9.516, 17.884], [8.185, 9.688, 18.067], [1.44, 0.601, 15.502], [5.168, 9.2, 18.505], [5.868, 3.062, 14.655], [5.239, 5.717, 14.489], [4.202, 2.482, 15.203], [4.292, 4.316, 16.308], [10.622, 9.619, 15.547], [7.637, 8.427, 15.032], [1.549, 6.144, 15.404], [4.502, 1.01, 16.377], [8.281, 2.555, 18.011], [10.276, 2.469, 13.945], [11.105, 2.383, 15.714], [3.694, 9.696, 14.648], [6.411, 9.801, 14.815], [9.518, 1.021, 16.128], [7.696, 1.38, 14.477]]}, "run_times": ["melt and quench of 2 cells with the learned potential PET-MAD, 64 runs (166 atoms): 3,141 to 6,192 s each on 4 vCPUs (AMD EPYC).", "r²SCAN relaxation, 128 runs (166 atoms): 117 to 1,399 s each on 16 vCPUs (AMD EPYC, Intel Xeon).", "HSE06 single point, 4 runs (166 atoms): 472 to 750 s each on 16 vCPUs (AMD EPYC, Intel Xeon)."]}